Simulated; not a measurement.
{"series": "surface segregation, as the crystal changes (dopant: Si; face: (110); cover: H)", "what_changes": "the crystal", "about": "These values are gathered from the members' own records, and the series may have further members that aren't given here. A pair of members is compared in the methods that have both. The methods disagree on it if two put it in opposite orders, each by more than any stated margin, and it's otherwise too close to tell if one is within that margin. Signs are counted likewise. A percentage is null where the mean size is within the margin. Agreement between methods doesn't show that they're right.", "quantities": [{"quantity": "the segregation energy from a deep layer to the lowest site in the outermost layer of the atoms that it replaces, with any cover left in place, in eV", "methods_and_checks": ["Plane-wave PAW DFT on slabs in the DFT code, with no zero-point terms. The structures were relaxed with r²SCAN+rVV10, and any other method is a single point on those. This sort of step missed our check against measurements. Against 6 measured segregation enthalpies on Si(001) and Ge(001), r²SCAN+rVV10 was off by 0.29 eV on average (53% of their mean size), and too low in 4. On the same structures the error was 0.30 eV (53%) in HSE06-D3(BJ), 0.26 eV (47%) in rev-vdW-DF2, 0.28 eV (51%) in RPBE. Of 9 differences over 0.3 eV between those cases, r²SCAN+rVV10 had the right sign in 8, and was off by 0.39 eV (72%) on average. The references are all one laboratory's, from growth that may not have reached equilibrium, and no compound was checked. RPBE has no dispersion term, so can put a state that dispersion binds, as it does a large adsorbed molecule, far too high. The methods' agreement is therefore also counted without it. "], "members": [{"member": "Ge", "r²SCAN+rVV10": -0.16, "HSE06-D3(BJ)": -0.15, "rev-vdW-DF2": -0.16, "RPBE": -0.15, "ωB97M-V": -0.15}, {"member": "diamond", "r²SCAN+rVV10": -2.03, "HSE06-D3(BJ)": -1.87, "rev-vdW-DF2": -2.02, "RPBE": -1.98, "ωB97M-V": -2.0}], "agreement": {"margin": 0.03, "all methods but RPBE": {"on_each_member's_sign": {"agree": 2, "disagree": 0}, "on_each_pair's_order": {"agree": 1, "disagree": 0}}, "all methods": {"on_each_member's_sign": {"agree": 2, "disagree": 0}, "on_each_pair's_order": {"agree": 1, "disagree": 0}}, "HSE06-D3(BJ) against r²SCAN+rVV10": {"on_each_member's_sign": {"agree": 2, "disagree": 0}, "on_each_pair's_order": {"agree": 1, "disagree": 0}, "mean_difference": 0.085, "mean_absolute_difference_as_percent_of_the_mean_size": 7.8, "mean_absolute_difference_in_changes_between_members_as_percent_of_their_mean_size": 8.0}, "rev-vdW-DF2 against r²SCAN+rVV10": {"on_each_member's_sign": {"agree": 2, "disagree": 0}, "on_each_pair's_order": {"agree": 1, "disagree": 0}, "mean_difference": 0.005, "mean_absolute_difference_as_percent_of_the_mean_size": 0.5, "mean_absolute_difference_in_changes_between_members_as_percent_of_their_mean_size": 0.5}, "ωB97M-V against r²SCAN+rVV10": {"on_each_member's_sign": {"agree": 2, "disagree": 0}, "on_each_pair's_order": {"agree": 1, "disagree": 0}, "mean_difference": 0.02, "mean_absolute_difference_as_percent_of_the_mean_size": 1.8, "mean_absolute_difference_in_changes_between_members_as_percent_of_their_mean_size": 1.1}, "RPBE against r²SCAN+rVV10": {"on_each_member's_sign": {"agree": 2, "disagree": 0}, "on_each_pair's_order": {"agree": 1, "disagree": 0}, "mean_difference": 0.03, "mean_absolute_difference_as_percent_of_the_mean_size": 2.7, "mean_absolute_difference_in_changes_between_members_as_percent_of_their_mean_size": 2.1}}}, {"quantity": "the segregation energy from a deep layer to the lowest site in the second outermost layer of the atoms that it replaces, with any cover left in place, in eV", "methods_and_checks": ["Plane-wave PAW DFT on slabs in the DFT code, with no zero-point terms. The structures were relaxed with r²SCAN+rVV10, and any other method is a single point on those. This sort of step missed our check against measurements. Against 6 measured segregation enthalpies on Si(001) and Ge(001), r²SCAN+rVV10 was off by 0.29 eV on average (53% of their mean size), and too low in 4. On the same structures the error was 0.30 eV (53%) in HSE06-D3(BJ), 0.26 eV (47%) in rev-vdW-DF2, 0.28 eV (51%) in RPBE. Of 9 differences over 0.3 eV between those cases, r²SCAN+rVV10 had the right sign in 8, and was off by 0.39 eV (72%) on average. The references are all one laboratory's, from growth that may not have reached equilibrium, and no compound was checked. RPBE has no dispersion term, so can put a state that dispersion binds, as it does a large adsorbed molecule, far too high. The methods' agreement is therefore also counted without it. "], "members": [{"member": "Ge", "r²SCAN+rVV10": -0.01, "HSE06-D3(BJ)": -0.02, "rev-vdW-DF2": -0.01, "RPBE": -0.01, "ωB97M-V": -0.01}, {"member": "diamond", "r²SCAN+rVV10": -0.81, "HSE06-D3(BJ)": -0.76, "rev-vdW-DF2": -0.77, "RPBE": -0.78, "ωB97M-V": -0.8}], "agreement": {"margin": 0.03, "all methods but RPBE": {"on_each_member's_sign": {"agree": 1, "disagree": 0, "too_close_to_tell": 1}, "on_each_pair's_order": {"agree": 1, "disagree": 0}}, "all methods": {"on_each_member's_sign": {"agree": 1, "disagree": 0, "too_close_to_tell": 1}, "on_each_pair's_order": {"agree": 1, "disagree": 0}}, "HSE06-D3(BJ) against r²SCAN+rVV10": {"on_each_member's_sign": {"agree": 1, "disagree": 0, "too_close_to_tell": 1}, "on_each_pair's_order": {"agree": 1, "disagree": 0}, "mean_difference": 0.02, "mean_absolute_difference_as_percent_of_the_mean_size": 7.3, "mean_absolute_difference_in_changes_between_members_as_percent_of_their_mean_size": 7.5}, "rev-vdW-DF2 against r²SCAN+rVV10": {"on_each_member's_sign": {"agree": 1, "disagree": 0, "too_close_to_tell": 1}, "on_each_pair's_order": {"agree": 1, "disagree": 0}, "mean_difference": 0.02, "mean_absolute_difference_as_percent_of_the_mean_size": 4.9, "mean_absolute_difference_in_changes_between_members_as_percent_of_their_mean_size": 5.0}, "ωB97M-V against r²SCAN+rVV10": {"on_each_member's_sign": {"agree": 1, "disagree": 0, "too_close_to_tell": 1}, "on_each_pair's_order": {"agree": 1, "disagree": 0}, "mean_difference": 0.005, "mean_absolute_difference_as_percent_of_the_mean_size": 1.2, "mean_absolute_difference_in_changes_between_members_as_percent_of_their_mean_size": 1.3}, "RPBE against r²SCAN+rVV10": {"on_each_member's_sign": {"agree": 1, "disagree": 0, "too_close_to_tell": 1}, "on_each_pair's_order": {"agree": 1, "disagree": 0}, "mean_difference": 0.015, "mean_absolute_difference_as_percent_of_the_mean_size": 3.7, "mean_absolute_difference_in_changes_between_members_as_percent_of_their_mean_size": 3.8}}}]}